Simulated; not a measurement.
{"formula": "CaCrTi(PO4)3", "space_group": "R3c", "property": "relaxed structure and formation energy", "method": {"name": "r²SCAN+U (U = 1 eV on Cr and 1.4 eV on Ti)", "program": "dft", "known_error": "On oxides and halides with a U in our tests, it missed measured formation enthalpies by 0.03 eV per atom and volumes by 1% on average. Its competing phases and elements may have used any of our builds. Put on one zero, their energies agreed within 0.13 meV per atom in nine of ten, but about one magnetic run in fifty ended in another state."}, "notes": ["A learned potential took the relaxation's first steps, and DFT finished it. No distortion of lower symmetry was looked for, except any that an order of spins or orbitals brings, so the crystal may be unstable against one.", "The hull is built from a list of measured and predicted phases of these elements, in the same method. Most of those were relaxed by a learned potential and then loosely by DFT, which in a few left the potential's cell as it was.", "The energies of the metals with a U, and of O₂, F₂ and Cl₂, each have a shift that is fitted to measured formation enthalpies.", "A label such as O1 counts that element's sites, in the structure's order.", "The formation energy is relative to fcc Ca, Cr's fitted energy, Ti's fitted energy, black P (measured enthalpies usually start from red P or else from white P, which lies higher) and O₂'s fitted energy.", "Our list of phases has no other structure of this formula, so none was compared.", "The relaxed crystal is itself among the listed phases, one from the Materials Project.", "In our tests on oxides, the gap in r²SCAN with a U missed measured ones by 0.5 eV on average, and was about as often too wide as too narrow.", "r²SCAN+U can choose the wrong magnetic order, or give one to a crystal that really has none."], "values": {"formation_energy_eV_per_atom": -2.832, "energy_above_hull_meV_per_atom": 0, "band_gap_eV": 2.58, "gap_is_direct": false, "least_direct_gap_eV": 2.61, "density_g_per_cm3": 3.09, "volume_Å3_per_atom": 12.67, "magnetic_order": "antiferromagnetic", "kind_of_order_is_decided_in_this_method": true, "net_moment_μB_per_formula_unit": 0.0, "dimensions_of_bonding": 3, "is_polar": true, "nearest_neighbours_Å": {"P–O": 1.51, "Ti–O": 1.88, "Cr–O": 1.93, "Ca–O": 2.36}, "neighbours": {"Ca": "6 O (3 at 2.36 and 3 at 2.40 Å)", "Cr": "6 O (3 at 1.93 and 3 at 2.00 Å) [CrO₆ octahedron, angles 82 to 95°]", "Ti": "6 O (3 at 1.88 and 3 at 2.03 Å) [TiO₆ octahedron, angles 80 to 95°]", "P": "4 O (1 at 1.51, 1 at 1.53 and 2 at 1.55 Å)", "O1": "1 P at 1.51 Å and 1 Cr at 1.93 Å (P–O–Cr 153°)", "O2": "1 P at 1.55 Å, 1 Ti at 2.03 Å (P–O–Ti 138°) and 1 Ca at 2.40 Å", "O3": "1 P at 1.55 Å and 1 Ti at 1.88 Å (P–O–Ti 155°)", "O4": "1 P at 1.53 Å, 1 Cr at 2.00 Å (P–O–Cr 141°) and 1 Ca at 2.36 Å"}, "shortest_distances_of_other_pairs_Å": {"Ca–Cr": 3.11, "Ca–Ti": 3.22}, "lowest_mixture_of_other_formulas": [{"formula": "CaTi4(PO4)6", "space_group": "R-3", "share_of_atoms": 0.486, "formation_energy_eV_per_atom": -2.91, "structure_is_from": "the Materials Project"}, {"formula": "CaCr2O(PO4)2", "space_group": "Pnma", "share_of_atoms": 0.194, "formation_energy_eV_per_atom": -2.711, "structure_is_from": "the Materials Project"}, {"formula": "CrPO4", "space_group": "Imma", "share_of_atoms": 0.167, "formation_energy_eV_per_atom": -2.47, "structure_is_from": "the Materials Project"}, {"formula": "Ca2P2O7", "space_group": "P4_1", "share_of_atoms": 0.153, "formation_energy_eV_per_atom": -3.098}], "energy_above_that_mixture_meV_per_atom": -5}, "structure": {"cell": {"a": 8.529, "c": 21.72}, "sites": [["Ca", "6a", 0, 0, 0.0003], ["Cr", "6a", 0, 0, 0.1437], ["Ti", "6a", 0, 0, 0.352], ["P", "18b", 0.0007, 0.2894, 0.2477], ["O", "18b", 0.017, 0.2014, 0.1898], ["O", "18b", 0.0289, 0.1894, 0.9145], ["O", "18b", 0.1523, 0.4719, 0.9733], ["O", "18b", 0.166, 0.4801, 0.2501]], "relaxed_in": "r²SCAN+U (U = 1 eV on Cr and 1.4 eV on Ti)", "before_relaxation": {"source": "a calculated one from the Materials Project", "space_group": "R3c", "cell": {"a": 8.635, "c": 21.941}, "sites": [["Ca", "6a", 0, 0, 0], ["Cr", "6a", 0, 0, 0.1441], ["Ti", "6a", 0, 0, 0.3509], ["P", "18b", 0.0001, 0.2895, 0.2476], ["O", "18b", 0.0138, 0.2004, 0.19], ["O", "18b", 0.0269, 0.1886, 0.9147], ["O", "18b", 0.1539, 0.4738, 0.9726], ["O", "18b", 0.1663, 0.4783, 0.2501]]}}, "notes_on_the_results": {"notes": ["Through its 6 O, Ca shares faces with 1 Cr and 1 Ti, and corners with 6 P. Through its 6 O, Cr shares a face with 1 Ca, and corners with 6 P. Through its 6 O, Ti shares a face with 1 Ca, and corners with 6 P. Through its 4 O, P shares corners with 2 Ca, 2 Cr and 2 Ti.", "Occupations of the d shells' natural orbitals, out of 1 for each spin, with U = 1 eV on Cr and 1.4 eV on Ti: Cr, majority 0.98, 0.97 × 2, 0.27 × 2 and minority 0.22 × 2, 0.09 × 2, 0.08; Ti, 0.27 × 2, 0.17 × 2, 0.15 in both spins.", "The band gap is indirect, from a point near k = (0.33, 0.07, 1.07) to Γ. The least direct gap lies at the zone-boundary point k = (0, 0.5, 1). Here k is in the reciprocal axes of the conventional cell."]}, "run_times": {"relaxation_and_ground_state": ["The learned potential PET-OMat, first guess at the structure, which DFT may not use (36 atoms): 10 s on 4 vCPUs (AMD EPYC).", "r²SCAN+U single point, 5 runs (spin-polarised): from 32 s (36 atoms, 3×3×3 k-mesh, light settings) to 3.1 min (72 atoms, 16 k-points, light settings) on 4 vCPUs, summing to 8.2 min.", "r²SCAN+U single point, 4 runs (spin-polarised): from 14 s (36 atoms, 3×3×3 k-mesh, light settings) to 40 s (72 atoms, 16 k-points, light settings) on 16 vCPUs (AMD EPYC), summing to 2.0 min.", "r²SCAN+U relaxation (36 atoms, 3×3×3 k-mesh, spin-polarised, 6 steps): 5 s on one H100 GPU.", "r²SCAN+U single point (36 atoms, 3×3×3 k-mesh, light settings): 33 s on 4 vCPUs (AMD EPYC).", "r²SCAN+U single point with band energies (36 atoms, 108 k-points, bands at 44 k-points, spin-polarised): 5 s on one H100 GPU.", "r²SCAN+U single point with band energies (36 atoms, 108 k-points, bands at 40 k-points, spin-polarised): 93 s on 16 vCPUs (AMD EPYC).", "Together these used 93 vCPU-minutes and 10 s of an H100."]}}